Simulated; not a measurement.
{"formula": "Ta2W", "space_group": "I4/mmm", "property": "surface energy and work function", "of": {"face": "(1 0 1)", "termination": "Ta, with W at 1.05 Å beneath it as cut"}, "method": {"name": "r²SCAN on a slab", "program": "dft", "known_error": "In our r²SCAN tests, work functions were 0.2 eV too low on average and up to 0.7 (37 faces of 16 crystals), and five elements' mean surface energies within 21% of measurement; compounds' are untested."}, "notes": ["The surface stress is rough: in our test on one face of a metal, it went from 0.8 to 1.9 N/m with the mesh and the thickness.", "The cut breaks 29.8 Ta–Ta (2.89 to 3.24 Å), 23.8 Ta–W (2.78 Å) and 6.0 W–W (3.24 Å) bonds per nm², for the two new faces together.", "The slab is bare and stoichiometric. A learned potential (PET-OMat) chose its cut and starting positions, from which r²SCAN relaxed it. A reconstruction may have been missed, and no other thickness was tried.", "The values leave out spin–orbit coupling."], "values": {"surface_energy_J_per_m2": 3.31, "work_function_eV": 3.81, "tensile_surface_stress_averaged_over_directions_N_per_m": 3.3, "outer_atoms_move_out_from_slab_middle_A": {"Ta": -0.17}}, "structure": {"cell": {"a": 3.243, "c": 9.828}, "sites": [["Ta", "4e", 0, 0, 0.3396], ["W", "2a", 0, 0, 0]], "relaxed_in": "r²SCAN", "starting_structure": "a calculated one from the Alexandria database", "slab": {"atoms": 15, "thickness_A": 15.4, "surface_cell": {"a": 3.24, "b": 5.42, "gamma": 107.4}}}, "ground_state": {"method": "r²SCAN", "program": "dft", "energy_above_hull_meV_per_atom": 0, "magnetic_order": "none"}, "run_times": {"this_property": ["The learned potential PET-OMat, first guess at the structure, which DFT may not use (3 atoms): 9 s on 4 vCPUs (AMD EPYC).", "The learned potential PET-OMat, screening and relaxations of candidate slabs, 3 runs (at most 112 atoms): from 15 s (1 face) to 84 s (12 faces) on 16 vCPUs, summing to 2.0 min.", "r²SCAN relaxation in a fixed cell, 3 runs (cell with vacuum): from 8 s (9 atoms, 144 k-points, 4 steps) to 30 s (15 atoms, 84 k-points, 6 steps) on 16 vCPUs, summing to 63 s.", "r²SCAN single point, 2 runs (cell with vacuum): 29 s (21 atoms, 144 k-points) and 30 s (15 atoms, 170 k-points) on 16 vCPUs (AMD EPYC).", "r²SCAN single point, 4 runs: from 13 s (9 atoms, 289 k-points, cell with vacuum) to 29 s (3 atoms, 3,740 k-points) on 4 vCPUs (AMD EPYC), summing to 79 s.", "Together these used 70 vCPU-minutes.", "These runs were for 3 cuts of its faces together."]}}